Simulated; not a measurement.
{"formula": "GaN", "space_group": "P6_3mc", "property": "relaxed structure and ground state", "method": {"name": "rev-vdW-DF2", "program": "VASP 6.6.1", "in_general": "The crystal is relaxed with density functional theory in VASP, a plane-wave PAW code, using rev-vdW-DF2, a nonlocal van der Waals functional, with spin. DFT starts from a learned potential's guess (PET-MAD or PET-OMat) where that lies near the starting structure, and from the starting structure too where the guess goes far. A few collinear magnetic orders are tried wherever a moment survives, and the relaxation keeps the starting symmetry unless such an order lowers it. All this is at 0 K, for perfectly ordered crystals, without zero-point energy, spin–orbit coupling or a Hubbard U. VASP gives the energies, forces and stresses, and our own optimiser moves the atoms and the cell, with the stress corrected for the finite cutoff."}, "structure": {"cell": {"a": 3.205, "c": 5.227}, "sites": [["Ga", "2b", "1/3", "2/3", 0], ["N", "2b", "1/3", "2/3", 0.3764]], "relaxed_in": "rev-vdW-DF2", "starting_structure": "a calculated one from the Materials Project", "before_relaxation": {"space_group": "P6_3mc", "cell": {"a": 3.189, "c": 5.192}, "sites": [["Ga", "2b", "1/3", "2/3", 0], ["N", "2b", "1/3", "2/3", 0.3768]]}}, "values": {"volume_Å3_per_atom": 11.62, "density_g_per_cm3": 5.98, "formation_energy_eV_per_atom": -0.562, "band_gap_eV": 1.77, "least_direct_gap_eV": 1.77, "magnetic_order": "none"}, "notes_on_the_results": {"notes": ["Relaxed GaN: space group P6_3mc, 4 atoms in the primitive cell, 11.62 Å³ per atom, 5.98 g/cm³", "Neighbours: Ga has 4 N (3 at 1.96 and 1 at 1.97 Å) [GaN₄ tetrahedron]. N has 4 Ga (3 at 1.96 and 1 at 1.97 Å). The shortest Ga–Ga distance is 3.20 Å.", "Formation energy: −0.562 eV per atom, from α-Ga (space group Cmce) and N₂ molecules.", "Magnetism: no moments survive from a start with parallel spins.", "Band gap (rev-vdW-DF2): 1.77 eV, direct, at Γ."]}, "run_times": {"this_calculation": ["VASP, rev-vdW-DF2 single point, 2 runs (4 atoms): 18 s (486 k-points) and 6.5 min (144 k-points, spin-polarised, light settings) on 16 vCPUs.", "The learned potential PET-OMat, finite-difference Hessian to precondition DFT's relaxation (4 atoms): 5 s on 4 vCPUs (Intel Xeon).", "VASP, rev-vdW-DF2 relaxation (4 atoms, 144 k-points, 3 steps): 23 s on 16 vCPUs (AMD EPYC).", "VASP, rev-vdW-DF2 single point with band energies (4 atoms, 245 k-points, bands at 128 k-points): 20 s on 16 vCPUs (AMD EPYC).", "Together these used 2.0 vCPU-hours."]}}